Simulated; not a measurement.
{"formula": "Pd7Ag4Au", "space_group": "P-1", "property": "relaxed structure and formation energy", "method": {"name": "r²SCAN", "program": "dft", "known_error": "On alloys and other crystals with few anions or none in our tests, it missed measured formation enthalpies by 0.05 eV per atom and volumes by 1.5% on average. Its competing phases and elements may have used any of our builds. Put on one zero, their energies agreed within 0.13 meV per atom in nine of ten, but about one magnetic run in fifty ended in another state."}, "notes": ["A learned potential took the relaxation's first steps, and DFT finished it. No distortion of lower symmetry was looked for, except any that an order of spins or orbitals brings, so the crystal may be unstable against one.", "The values with spin–orbit coupling rest on a further run, with no atom moved. All the others leave it out.", "The hull is built from a list of measured and predicted phases of these elements, in the same method. Most of those were relaxed by a learned potential and then loosely by DFT, which in a few left the potential's cell as it was.", "In our tests the cohesive energies of 22 transition metals missed by 0.4 eV per atom on average, and a compound carries its elements' errors in proportion.", "The states at the Fermi level are averaged over about 0.1 eV.", "A label such as Pd1 counts that element's sites, in the structure's order.", "The formation energy is relative to fcc Pd (ferromagnetic in r²SCAN, unlike the real metal; the moments lower that metal by about 10 meV per Pd atom), fcc Ag and fcc Au.", "Our list of phases has no other structure of this formula, so none was compared."], "values": {"formation_energy_eV_per_atom": -0.057, "energy_above_hull_meV_per_atom": 16, "cohesive_energy_eV_per_atom": 3.69, "band_gap_eV": 0.0, "states_at_fermi_level_per_eV_per_atom": 0.65, "unenhanced_sommerfeld_coefficient_mJ_per_K2_per_mol_of_atoms": 1.54, "density_g_per_cm3": 11.97, "volume_Å3_per_atom": 15.87, "magnetic_order": "none", "formation_energy_with_spin_orbit_eV_per_atom": -0.06, "band_gap_with_spin_orbit_eV": 0.0, "states_at_fermi_level_with_spin_orbit_per_eV_per_atom": 0.66, "dimensions_of_bonding": 3, "is_polar": false, "nearest_neighbours_Å": {"Pd–Ag": 2.79, "Pd–Pd": 2.79, "Ag–Ag": 2.8, "Pd–Au": 2.8}, "neighbours": {"Pd1": "6 Pd (2 at 2.80, 2 at 2.83 and 2 at 2.84 Å), 2 Au at 2.81 Å and 4 Ag (2 at 2.81 and 2 at 2.84 Å) [cuboctahedron]", "Pd2": "6 Pd at 2.79 to 2.85 Å, 5 Ag at 2.80 to 2.84 Å and 1 Au at 2.82 Å [anticuboctahedron]", "Pd3": "6 Ag at 2.79 to 2.87 Å, 5 Pd at 2.79 to 2.84 Å and 1 Au at 2.82 Å [anticuboctahedron]", "Pd4": "7 Pd at 2.80 to 2.85 Å, 2 Au at 2.80 and 2.83 Å and 3 Ag (1 at 2.81, 1 at 2.83 and 1 at 2.85 Å) [cuboctahedron]", "Ag1": "4 Ag (1 at 2.80, 2 at 2.84 and 1 at 2.86 Å) and 8 Pd at 2.80 to 2.87 Å [anticuboctahedron]", "Ag2": "8 Pd at 2.79 to 2.85 Å, 3 Ag (1 at 2.80 and 2 at 2.84 Å) and 1 Au at 2.84 Å [anticuboctahedron]", "Au": "10 Pd at 2.80 to 2.83 Å and 2 Ag at 2.84 Å [cuboctahedron]"}, "lowest_mixture_of_other_formulas": [{"formula": "PdAg", "space_group": "R-3m", "share_of_atoms": 0.5, "formation_energy_eV_per_atom": -0.076, "structure_is_from": "the Materials Project"}, {"formula": "Pd2AgAu", "space_group": "Imma", "share_of_atoms": 0.333, "formation_energy_eV_per_atom": -0.104, "structure_is_by_analogy": true}, {"formula": "Pd", "share_of_atoms": 0.167}], "energy_above_that_mixture_meV_per_atom": 16}, "structure": {"cell": {"a": 4.88, "b": 5.616, "c": 7.136, "alpha": 90.1, "beta": 103.1, "gamma": 90.06}, "sites": [["Pd", "1a", 0, 0, 0], ["Pd", "2i", 0.2177, 0.5001, 0.6666], ["Pd", "2i", 0.2785, 0.2545, 0.3324], ["Pd", "2i", 0.4982, 0.25, 0.0028], ["Ag", "2i", 0.2223, 0.9992, 0.6691], ["Ag", "2i", 0.2832, 0.7506, 0.3346], ["Au", "1c", 0, 0.5, 0]], "relaxed_in": "r²SCAN", "before_relaxation": {"source": "a calculated one from the Alexandria database", "space_group": "P-1", "cell": {"a": 4.935, "b": 5.679, "c": 7.203, "alpha": 90.16, "beta": 102.99, "gamma": 90.16}, "sites": [["Pd", "1a", 0, 0, 0], ["Pd", "2i", 0.2181, 0.5, 0.6666], ["Pd", "2i", 0.2783, 0.2554, 0.3319], ["Pd", "2i", 0.4981, 0.2502, 0.0032], ["Ag", "2i", 0.2223, 0.999, 0.6693], ["Ag", "2i", 0.2832, 0.7511, 0.3344], ["Au", "1c", 0, 0.5, 0]]}}, "notes_on_the_results": {"notes": ["No lower state came from starting with parallel or opposed spins."]}, "run_times": {"relaxation_and_ground_state": ["The learned potential PET-MAD, first guess at the structure, which DFT may not use (12 atoms): 25 s on 4 vCPUs (Intel Xeon).", "r²SCAN single point (12 atoms, 48 k-points, spin-polarised): 36 s on 4 vCPUs (Intel Xeon).", "r²SCAN single point, 13 runs (12 atoms): from 12 s to 71 s (both of those: 192 k-points, spin-polarised, light settings) on 16 vCPUs, summing to 6.1 min.", "r²SCAN relaxation, 2 runs (12 atoms, 5 steps): 16 s (192 k-points) and 52 s (480 k-points) on 16 vCPUs.", "r²SCAN single point with band energies (12 atoms, 240 k-points, bands at 594 k-points): 25 s on 16 vCPUs (AMD EPYC).", "r²SCAN single point with density of states (12 atoms, 96 k-points, 768-point k-mesh for the density of states): 16 s on 16 vCPUs (AMD EPYC).", "r²SCAN+SOC single point with density of states (12 atoms, 96 k-points, 768-point k-mesh for the density of states): 2.4 min on 16 vCPUs (Intel Xeon).", "Together these used 2.8 vCPU-hours."]}}